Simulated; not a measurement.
{"formula": "Ce4MgTi3O12", "space_group": "P-1", "property": "effective masses", "method": {"name": "r²SCAN+U without spin–orbit coupling or phonons, as the bare bands' conductivity masses, averaged over each edge's carriers at 300 K", "program": "The DFT code and BoltzTraP2 26.3.1"}, "notes": ["A carrier's mass is the harmonic mean over directions.", "The distance to the next band is the least at one k-point, among the states within 0.1 eV of the edge.", "A density-of-states mass is that of one band with both spins which would hold as many carriers.", "The moments are held in their order, which a real crystal may have lost at 300 K. Another order, even of nearly the same energy, can halve or double a heavy mass.", "These masses can depend strongly on the U, and with the same U two codes differed by a quarter in one of our tests. Real carriers in such a crystal may hop as small polarons, which are left out.", "Coordinates of k are in the reciprocal axes of the conventional cell.", "The remaining notes are on the crystal's structure and ground state.", "In our tests on oxides, the gap in r²SCAN with a U missed measured ones by 0.5 eV on average, and was about as often too wide as too narrow.", "r²SCAN+U can choose the wrong magnetic order, or give one to a crystal that really has none."], "caution": "Some of these results are doubtful; see the notes after them.", "values": {"electron_mass_mₑ": 6.4, "electron_masses_by_direction_mₑ": {"at 23° from the normal to the ac plane": 4.3, "at 18° from [011]": 5.5, "at 13° from a": 18}, "electron_density_of_states_mass_mₑ": 3.5, "effective_density_of_conduction_states_at_300_K_per_cm3": 1.6e+20, "conduction_bottom_at": "Γ", "distance_to_the_next_conduction_band_of_its_spin_eV": 0.05, "distance_to_the_conduction_bottom_of_the_other_spin_eV": 0.16, "hole_mass_mₑ": 7.4, "hole_masses_by_direction_mₑ": {"at 12° from [11−1]": 5.1, "at 21° from [011]": 6.2, "at 23° from a": 21}, "hole_density_of_states_mass_mₑ": 5.7, "effective_density_of_valence_states_at_300_K_per_cm3": 3.4e+20, "valence_top_at": "zone-boundary point k = (−0.5, 0.5, 0.5)", "distance_to_the_next_valence_band_of_its_spin_eV": 0.09, "distance_to_the_valence_top_of_the_other_spin_eV": "over 3"}, "structure": {"cell": {"a": 5.558, "b": 5.625, "c": 7.857, "alpha": 89.32, "beta": 90.15, "gamma": 90.38}, "sites": [["Ce", "2i", 0.0117, 0.5494, 0.752], ["Ce", "2i", 0.4954, 0.043, 0.7517], ["Mg", "1a", 0, 0, 0], ["Ti", "1b", 0, 0, 0.5], ["Ti", "1e", 0.5, 0.5, 0], ["Ti", "1h", 0.5, 0.5, 0.5], ["O", "2i", 0.0858, 0.0188, 0.254], ["O", "2i", 0.2073, 0.3045, 0.544], ["O", "2i", 0.2179, 0.2996, 0.9555], ["O", "2i", 0.2987, 0.7996, 0.5454], ["O", "2i", 0.299, 0.7842, 0.9553], ["O", "2i", 0.4148, 0.5163, 0.2433]], "relaxed_in": "r²SCAN+U (U = 1 eV on Ce and 1.4 eV on Ti)", "starting_structure": "a guess, made by putting other elements into another crystal's structure, and relaxing or resizing it with learned potentials"}, "ground_state": {"method": "r²SCAN+U", "program": "dft", "energy_above_hull_meV_per_atom": 0, "magnetic_order": "ferromagnetic", "kind_of_order_is_decided_in_this_method": false}, "notes_on_the_results": {"notes": ["Holes, whose edge lies at the zone-boundary point k = (−0.5, 0.5, 0.5): 5.07 mₑ at 12° from [11−1], 6.24 at 21° from [011] and 20.8 at 23° from a, with a harmonic mean of 7.39. Their density-of-states mass, that of one band with both spins which would hold as many carriers as all their valleys do, is 5.73 mₑ. At the edge's own wavevector, the next band of its spin lies 0.28 eV lower. Among the states within 0.1 eV of the edge, that vertical distance falls to about 0.09 eV. The other spin's edge lies about 3.10 eV lower.", "HSE06 puts the conduction bottom at zone-boundary point k = (0.5, 0, −0.5), so the electrons' masses may differ from these.", "The gap of these bands, 0.77 eV, is well under HSE06's, 1.45, but HSE06 can overstate the gaps of such compounds, so either may be the nearer.", "The conduction band may be cerium's 4f, which r²SCAN misplaces.", "The remaining notes are on the crystal's structure and ground state.", "The magnetic order is undecided, since the lowest states are too close to rank with confidence."], "on_the_method": {"known_error": "We have no test on magnets or on bands as narrow as its electrons' and holes', whose masses depend strongly on the functional and the U, and whose real carriers often hop as small polarons."}}, "run_times": {"this_property": ["r²SCAN+U single point with band energies, 5 runs (20 atoms, 192 k-points, spin-polarised): from 3.0 min (bands at 65 k-points) to 5.1 min (bands at 320 k-points) on 16 vCPUs (Intel Xeon), summing to 22 min.", "BoltzTraP2, band interpolation and Boltzmann transport (20 atoms, 13 bands, 440 irreducible k-points): 9 s on 4 vCPUs (Intel Xeon).", "Together these used 5.9 vCPU-hours."]}}